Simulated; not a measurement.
{"formula": "GdCu4Au", "space_group": "F-43m", "property": "Bader charges", "method": {"name": "r²SCAN, with Bader's analysis of the density", "program": "our DFT code", "known_error": "In our tests on over 100 crystals, our DFT code's and VASP's mean charges of an element differed by 0.01 e in the median, and by about 0.3 e at most, in perchlorates, where our DFT code's match a calculation with all the electrons."}, "notes": ["A Bader charge is not an oxidation state: in a salt it's usually smaller, and in an alloy it also counts how the atoms share the space.", "Our own script averages the atoms' charges, and gives any maximum of the density on a bond between two like atoms of a non-metal or metalloid to those atoms.", "Electrons between the atoms, as in an electride, count as an atom's unless the density has a maximum there.", "The values leave out spin–orbit coupling.", "The remaining notes are on the crystal's structure and ground state.", "r²SCAN can choose the wrong magnetic order in a metal."], "caution": "The crystal's structure or ground state is in some doubt; see the notes after the results.", "structure": {"cell": {"a": 7.096}, "sites": [["Gd", "4a", 0, 0, 0], ["Cu", "16e", 0.6239, 0.6239, 0.6239], ["Au", "4c", 0.25, 0.25, 0.25]], "relaxed_in": "r²SCAN", "starting_structure": "a calculated one from the Materials Project"}, "values": {"mean_charges_e": {"Gd": 1.56, "Cu": -0.18, "Au": -0.84}, "mean_basin_volumes_Å3": {"Gd": 15.5, "Cu": 13.0, "Au": 21.6}}, "ground_state": {"method": "r²SCAN", "program": "our DFT code", "energy_above_hull_meV_per_atom": 0, "magnetic_order": "ferromagnetic", "kind_of_order_is_decided_in_this_method": false}, "notes_on_the_results": {"notes": ["The remaining notes are on the crystal's structure and ground state.", "The magnetic order is undecided, since the lowest states are too close to rank with confidence.", "A further run with spin–orbit coupling ended with markedly other moments than the ground state's, which may or may not be the coupling's doing."]}, "run_times": {"this_property": ["Our DFT code, r²SCAN single point with Bader charges (6 atoms, 1,024 k-points, spin-polarised): 2.5 min on 4 vCPUs (AMD EPYC)."]}}